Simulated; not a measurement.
{"formula": "HgV2Te4", "space_group": "C2/m", "property": "relaxed structure and formation energy", "method": {"name": "r²SCAN+rVV10", "program": "dft"}, "notes": ["A learned potential took the relaxation's first steps, and DFT finished it. No distortion of lower symmetry was looked for, except any that an order of spins or orbitals brings, so the crystal may be unstable against one.", "The values with spin–orbit coupling rest on a further run, with no atom moved and the spins started along c. All the others leave it out.", "The hull is built from a list of measured and predicted phases of these elements, in the same method. Most of those were relaxed by a learned potential and then loosely by DFT, which in a few left the potential's cell as it was.", "In our tests the cohesive energies of 22 transition metals missed by 0.4 eV per atom on average, and a compound carries its elements' errors in proportion.", "The states at the Fermi level are averaged over about 0.1 eV.", "A label such as Te1 counts that element's sites, in the structure's order.", "Our list of phases has no other structure of this formula, so none was compared.", "r²SCAN+rVV10 can give a metal moments that are too large, or that the real one lacks, and can choose the wrong order."], "values": {"formation_energy_eV_per_atom": -0.378, "energy_above_hull_meV_per_atom": 91, "cohesive_energy_eV_per_atom": 3.32, "band_gap_eV": 0.0, "states_at_fermi_level_per_eV_per_atom": 0.4, "unenhanced_sommerfeld_coefficient_mJ_per_K2_per_mol_of_atoms": 0.95, "density_g_per_cm3": 7.14, "volume_Å3_per_atom": 26.99, "magnetic_order": "antiferromagnetic", "kind_of_order_is_decided_in_this_method": true, "net_moment_μB_per_formula_unit": 0.0, "formation_energy_with_spin_orbit_eV_per_atom": -0.372, "band_gap_with_spin_orbit_eV": 0.0, "states_at_fermi_level_with_spin_orbit_per_eV_per_atom": 0.41, "dimensions_of_bonding": 3, "is_polar": false, "nearest_neighbours_Å": {"V–Te": 2.66, "Hg–Te": 3.06}, "neighbours": {"Hg": "6 Te (4 at 3.06 and 2 at 3.31 Å)", "V": "6 Te at 2.66 to 2.84 Å and 2 V at 3.35 Å [VTe₆ octahedron, angles 79 to 103°]", "Te1": "3 V (1 at 2.66 and 2 at 2.71 Å) and 1 Hg at 3.31 Å", "Te2": "3 V (1 at 2.76 and 2 at 2.84 Å) and 2 Hg at 3.06 Å"}, "shortest_distances_of_other_pairs_Å": {"Hg–Hg": 3.82}, "lowest_mixture_of_other_formulas": [{"formula": "VTe2", "space_group": "Pa-3", "share_of_atoms": 0.857, "formation_energy_eV_per_atom": -0.547, "structure_is_by_analogy": true}, {"formula": "Hg", "share_of_atoms": 0.143}], "energy_above_that_mixture_meV_per_atom": 91}, "structure": {"cell": {"a": 14.97, "b": 3.824, "c": 6.604, "beta": 88.37}, "sites": [["Hg", "2a", 0, 0, 0], ["V", "4i", 0.2559, 0, 0.2922], ["Te", "4i", 0.1296, 0, 0.5846], ["Te", "4i", 0.3452, 0, 0.9204]], "relaxed_in": "r²SCAN+rVV10", "before_relaxation": {"source": "a calculated one from the Alexandria database", "space_group": "C2/m", "cell": {"a": 17.244, "b": 3.605, "c": 6.589, "beta": 91.17}, "sites": [["Hg", "2a", 0, 0, 0], ["V", "4i", 0.254, 0, 0.2936], ["Te", "4i", 0.141, 0, 0.5671], ["Te", "4i", 0.3321, 0, 0.9314]]}}, "notes_on_the_results": {"notes": ["Through its 6 Te, Hg shares edges with 2 Hg and 6 V, and corners with 6 V. Through its 6 Te, V shares edges with 3 Hg and 6 V, and corners with 3 Hg.", "The formation energy is relative to solid Hg, bcc V and trigonal Te."], "on_the_method": {"known_error": "On compounds with a large volume per atom in our tests, it missed measured formation enthalpies by 0.06 eV per atom and volumes by 1.7% on average. Its competing phases and elements may have used any of our builds. Put on one zero, their energies agreed within 0.13 meV per atom in nine of ten, but about one magnetic run in fifty ended in another state."}}, "run_times": {"relaxation_and_ground_state": ["The learned potential PET-OMat, first guess at the structure, which DFT may not use (7 atoms): 7 s on 4 vCPUs (AMD EPYC).", "r²SCAN+rVV10 single point, 2 runs (7 atoms): 16 s (240 k-points, light settings) and 18 s (60 k-points, spin-polarised) on 4 vCPUs (Intel Xeon).", "r²SCAN+rVV10 single point, 24 runs (spin-polarised): from 5 s to 46 s (both of those: 7 atoms, 240 k-points, light settings) on 16 vCPUs, summing to 6.2 min.", "r²SCAN+rVV10 relaxation, 4 runs (spin-polarised): from 14 s (7 atoms, 200 k-points, 8 steps) to 1.7 min (14 atoms, 240 k-points, 6 steps) on 16 vCPUs, summing to 2.8 min.", "r²SCAN+rVV10 single point with band energies (14 atoms, 240 k-points, bands at 180 k-points, spin-polarised): 1.7 min on 16 vCPUs (Intel Xeon).", "r²SCAN+rVV10 single point with density of states (14 atoms, 70 k-points, 560-point k-mesh for the density of states, spin-polarised): 63 s on 16 vCPUs (Intel Xeon).", "r²SCAN+rVV10+SOC single point with density of states (14 atoms, 70 k-points, 560-point k-mesh for the density of states): 2.8 min on 16 vCPUs (Intel Xeon).", "Together these used 3.9 vCPU-hours."]}}